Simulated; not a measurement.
{"property": "core-level binding energies and their shifts (XPS)", "surface": "bare TiN(100)", "species": "SiH(NMe2)3 (tris(dimethylamino)silane), adsorbed whole. 1 of its H is bonded to 1 Ti of the surface; 2 of its N are each bonded to 1 Ti of the surface; its Si is bonded to 1 N of the surface.", "structure_from": "r²SCAN+rVV10 in our DFT code relaxed it, after a search with a learned potential. It's the lowest structure found in which the adsorbate stays whole, and its reactions, which may lead lower, weren't searched for. In that functional it lies at -1.38 eV from the clean slab and the free adsorbate.", "series": ["Core levels after adsorption of the dimethylaminosilanes on bare TiN(100), changing the number of amino groups", "Core levels after adsorption of SiH(NMe2)3 on the metals, nitrides and oxides that meet in selective deposition, changing the surface"], "slab": "The slab was cut from the bulk crystal, with 4 atomic layers. The lowest 2 are held at the bulk's places. Here its cell has 52 Ti, 55 N, Si, 19 H and 6 C in all, on 1.16 nm², which makes 0.86 of the added species per nm².", "definition": "A binding energy is the energy that takes one electron out of that atom's core shell, with the other electrons relaxed and the nuclei held, as in the main line of an X-ray photoelectron spectrum (XPS). It counts from the Fermi level. For a shift from a gas, the clean face's work function is added. A shift is this line less the other, so that a positive one is a higher binding energy. Its initial-state part is the change in the depth of the shell's Kohn–Sham level without a hole, and its final-state part is the rest, which is negative where the hole is better screened. Satellites, multiplets and vibrations are left out.", "method": "Plane-wave PAW DFT in VASP 6.6.1, in r²SCAN, RPBE and PBEsol, all on that one structure, with a cutoff of 450 eV, real-space projectors, Gaussian smearing of 0.15 eV, a Γ-centred 3×3 mesh, and the Coulomb kernel cut off across the vacuum. The PAW files are Ti_sv, N_GW, Si_GW, H and C. Each energy is the difference of two self-consistent total energies, with and without the hole (ΔSCF). The hole is spherical and has no spin, and the rest of the core is frozen. The runs have no spin. The electron goes to the Fermi level. Our own classical correction, for a charge and its mirror image with the calculated dipole, takes out the repulsion of the hole's periodic images. Charges are Bader's, from critic2, and count the hole's own. They're only a rough guide to a shift, since a hole makes its atom's basin swell, and the border between two atoms of one element moves easily. So a species' gain of Bader electrons overstates what the hole draws from the slab, most of all where its atom is bonded to the surface. A bond here is a distance within about 0.4 Å of the sum of two covalent radii.", "scale": "The calculation gives only differences, so each functional is made to match one measured line of each element, which no shift depends on: Si 2p3/2 at 107.1 eV in SiH4 gas (our estimate from the 107.3 eV that Ozaki et al., 2016 give for Si 2p, which we take for the doublet's centre); N 1s at 405.52 eV in NH3 gas (as given by Jana and Herbert, 2023); C 1s at 290.84 eV in CH4 gas (as given by Wang and Chong, 2025); Ti 2p3/2 at 453.8 eV from the Fermi level in titanium (as given by the X-Ray Data Booklet).", "known_errors": "Our lab check was on faces of metals, clean and with atoms or small molecules. r²SCAN missed 19 measured shifts of the substrate's own top atoms by 0.07 eV on average, or 20% of their mean size (RPBE by 0.06 eV and PBEsol by 0.06 eV), and by 0.1 at most, and had the right sign in 15 of the 15 of 0.2 eV or more. It missed 34 binding energies by 0.20 eV on average, or 0.05% (RPBE by 0.26 eV and PBEsol by 0.27 eV), and by 0.7 at most. In a change of those from one species or surface to another it missed by 0.29 eV, or 23% of the changes' mean size. That met our own marks. It had no case like this one, with such a species on this sort of substrate, so these values' errors may be larger. The scale of Ti is set in a metallic crystal, and carries over to other materials less well. On such scales r²SCAN's binding energies of gases were off from measurements by -0.1 to +0.1 eV for Sn, -1.2 to -0.3 eV for Ti, -1.1 to -0.3 eV for Cr, +0.3 to +0.4 eV for Fe and +0.2 to +0.9 eV for Co (at most 0.3%), and no other element was tested. A distance between such a line and another element's has that error too, and shifts between like compounds should be surer. On the molecules by which we chose the PAW files, r²SCAN's shifts differed on average from those of all-electron PySCF, whose whole core relaxes, by 0.18 eV for Si (7%; 6 molecules; 0.11 eV in the final-state part alone), 0.04 eV for N (1%; 8 molecules; 0.02 eV in the final-state part alone), 0.05 eV for C (1%; 10 molecules; 0.03 eV in the final-state part alone) and 0.09 eV for Ti (3%; 3 molecules; 0.10 eV in the final-state part alone). In tests on Al, Cu or Ru, a line moved by 0.02 eV on average and 0.07 at most with the holes twice as far apart, at the same coverage (6 holes, in PBEsol); by 0.01 eV on average and 0.02 at most with a finer k-mesh (6 holes, in PBEsol); by 0.04 eV on average and 0.14 at most with a cutoff of 600 eV and exact projectors (6 holes, in r²SCAN). At the top of a tall species the holes' distance moved one by 0.11 eV. No thicker slab of a metal was tested. No shift of a surface species from a free molecule was checked against measurements, and such a one also has the error of the face's vacuum level. The lines are for this coverage, and include the field of the species in the other cells. In three PBEsol tests outside metals, a quarter of the coverage moved a line by 0.14 to 0.37 eV, or 14 to 27% of the species' change to the vacuum level. A line also depends on its structure: bonds 0.02 Å shorter moved one molecule's Hf 4f by 0.22 eV.", "substrate": {"about": "Its own lines are of a hole in a supercell of 128 atoms of the bulk crystal, at the slab's calculated lattice. The scales' crystals have lattices of their own, so even a pure metal's line can differ a little from the one that sets its scale.", "binding_energy_eV": {"Ti 2p3/2": {"r²SCAN": 454.73, "RPBE": 454.75, "PBEsol": 454.76}, "N 1s": {"r²SCAN": 397.22, "RPBE": 397.22, "PBEsol": 397.43}}, "clean_face's_work_function_eV": {"r²SCAN": 2.71, "RPBE": 2.63, "PBEsol": 2.91}, "work_function_with_the_species_in_r²SCAN_eV": 2.42}, "lines": [{"line": "Si 2p3/2", "atom": "Si1", "which_is": "Si in SiH(NMe2)3, bonded to H and 3 N, and to N of the surface", "atoms_like_it_with_itself": 1, "bond_lengths_ang": {"H": [1.66], "N": [1.75, 1.82, 1.97], "surface N": [1.81]}, "height_over_the_clean_face's_outermost_heavy_atom_ang": 2.0, "doubt": "With a hole in every cell the work function is under 2 eV, so the species probably draws too many electrons. In one such test, putting the holes twice as far apart cut those by 30%, and the line by 0.11 eV.", "binding_energy_eV": {"r²SCAN": 102.33, "RPBE": 102.17, "PBEsol": 102.07}, "shifts": [{"from": "free SiH(NMe2)3's Si bonded to H and 3 N", "eV": {"r²SCAN": -1.12, "RPBE": -1.27, "PBEsol": -1.11}, "initial-state_part_in_r²SCAN_eV": 1.22, "final-state_part_in_r²SCAN_eV": -2.34}], "in_r²SCAN": {"bader_charge_without_and_with_the_hole_e": [2.98, 2.5], "species'_gain_of_bader_electrons_with_the_hole": 0.77, "correction_for_the_hole's_images_already_included_eV": -0.03}}, {"line": "N 1s", "atom": "N2", "which_is": "N in SiH(NMe2)3, bonded to 2 C and Si, and to Ti of the surface", "atoms_like_it_with_itself": 2, "bond_lengths_ang": {"C": [1.47, 1.48], "Si": [1.97], "surface Ti": [2.29]}, "height_over_the_clean_face's_outermost_heavy_atom_ang": 2.2, "doubt": "With a hole in every cell the work function is under 2 eV, so the species probably draws too many electrons. In one such test, putting the holes twice as far apart cut those by 30%, and the line by 0.11 eV.", "binding_energy_eV": {"r²SCAN": 399.56, "RPBE": 399.48, "PBEsol": 399.56}, "shifts": [{"from": "the substrate's own line", "eV": {"r²SCAN": 2.34, "RPBE": 2.26, "PBEsol": 2.12}, "initial-state_part_in_r²SCAN_eV": 0.92, "final-state_part_in_r²SCAN_eV": 1.42}, {"from": "free SiH(NMe2)3's N bonded to 2 C and Si", "eV": {"r²SCAN": -1.49, "RPBE": -1.6, "PBEsol": -1.46}, "initial-state_part_in_r²SCAN_eV": 0.71, "final-state_part_in_r²SCAN_eV": -2.2}], "in_r²SCAN": {"bader_charge_without_and_with_the_hole_e": [-1.41, -1.26], "species'_gain_of_bader_electrons_with_the_hole": 0.43, "range_of_the_like_atoms'_initial-state_shifts_from_this_one_eV": [0.0, 0.3], "correction_for_the_hole's_images_already_included_eV": -0.04}}, {"line": "C 1s", "atom": "C3", "which_is": "C in SiH(NMe2)3, bonded to 3 H and N", "atoms_like_it_with_itself": 6, "bond_lengths_ang": {"H": [1.09, 1.09, 1.1], "N": [1.47]}, "height_over_the_clean_face's_outermost_heavy_atom_ang": 2.9, "doubt": "With a hole in every cell the work function is under 2 eV, so the species probably draws too many electrons. In one such test, putting the holes twice as far apart cut those by 30%, and the line by 0.11 eV.", "binding_energy_eV": {"r²SCAN": 286.65, "RPBE": 286.52, "PBEsol": 286.44}, "shifts": [{"from": "free SiH(NMe2)3's C bonded to 3 H and N", "eV": {"r²SCAN": -1.77, "RPBE": -1.9, "PBEsol": -1.77}, "initial-state_part_in_r²SCAN_eV": 0.25, "final-state_part_in_r²SCAN_eV": -2.02}], "in_r²SCAN": {"bader_charge_without_and_with_the_hole_e": [0.33, -0.82], "species'_gain_of_bader_electrons_with_the_hole": 0.51, "range_of_the_like_atoms'_initial-state_shifts_from_this_one_eV": [-0.3, 0.08], "correction_for_the_hole's_images_already_included_eV": -0.03}}, {"line": "N 1s", "atom": "N4", "which_is": "N in SiH(NMe2)3, bonded to 2 C and Si", "atoms_like_it_with_itself": 1, "bond_lengths_ang": {"C": [1.45, 1.45], "Si": [1.75]}, "height_over_the_clean_face's_outermost_heavy_atom_ang": 3.4, "doubt": "With a hole in every cell the work function is under 2 eV, so the species probably draws too many electrons. In one such test, putting the holes twice as far apart cut those by 30%, and the line by 0.11 eV.", "binding_energy_eV": {"r²SCAN": 399.45, "RPBE": 399.38, "PBEsol": 399.43}, "shifts": [{"from": "the substrate's own line", "eV": {"r²SCAN": 2.23, "RPBE": 2.16, "PBEsol": 1.99}, "initial-state_part_in_r²SCAN_eV": 0.33, "final-state_part_in_r²SCAN_eV": 1.9}, {"from": "free SiH(NMe2)3's N bonded to 2 C and Si", "eV": {"r²SCAN": -1.58, "RPBE": -1.67, "PBEsol": -1.56}, "initial-state_part_in_r²SCAN_eV": 0.14, "final-state_part_in_r²SCAN_eV": -1.72}], "in_r²SCAN": {"bader_charge_without_and_with_the_hole_e": [-1.52, -1.32], "species'_gain_of_bader_electrons_with_the_hole": 0.51, "correction_for_the_hole's_images_already_included_eV": -0.1}}, {"line": "Ti 2p3/2", "atom": "Ti5", "which_is": "surface Ti bonded to 5 N, and to N of the species", "atoms_like_it_with_itself": 2, "bond_lengths_ang": {"N": [2.02, 2.08, 2.11, 2.14, 2.28], "species N": [2.33]}, "height_over_the_clean_face's_outermost_heavy_atom_ang": -0.1, "binding_energy_eV": {"r²SCAN": 454.74, "RPBE": 454.74, "PBEsol": 454.74}, "shifts": [{"from": "the substrate's own line", "eV": {"r²SCAN": 0.02, "RPBE": -0.01, "PBEsol": -0.01}, "initial-state_part_in_r²SCAN_eV": 0.07, "final-state_part_in_r²SCAN_eV": -0.05}], "in_r²SCAN": {"bader_charge_without_and_with_the_hole_e": [1.82, 1.45], "range_of_the_like_atoms'_initial-state_shifts_from_this_one_eV": [0.0, 0.16], "correction_for_the_hole's_images_already_included_eV": 0.0}}, {"line": "N 1s", "atom": "N6", "which_is": "surface N bonded to 5 Ti, and to Si of the species", "atoms_like_it_with_itself": 1, "bond_lengths_ang": {"Ti": [2.18, 2.21, 2.23, 2.28, 2.33], "species Si": [1.81]}, "height_over_the_clean_face's_outermost_heavy_atom_ang": 0.2, "binding_energy_eV": {"r²SCAN": 397.4, "RPBE": 397.37, "PBEsol": 397.55}, "shifts": [{"from": "the substrate's own line", "eV": {"r²SCAN": 0.18, "RPBE": 0.15, "PBEsol": 0.12}, "initial-state_part_in_r²SCAN_eV": -0.01, "final-state_part_in_r²SCAN_eV": 0.19}], "in_r²SCAN": {"bader_charge_without_and_with_the_hole_e": [-2.02, -1.63], "correction_for_the_hole's_images_already_included_eV": 0.0}}, {"line": "Ti 2p3/2", "atom": "Ti7", "which_is": "surface Ti bonded to H and 5 N", "atoms_like_it_with_itself": 1, "bond_lengths_ang": {"H": [1.86], "N": [2.05, 2.07, 2.12, 2.14, 2.23]}, "height_over_the_clean_face's_outermost_heavy_atom_ang": -0.1, "binding_energy_eV": {"r²SCAN": 454.76, "RPBE": 454.76, "PBEsol": 454.74}, "shifts": [{"from": "the substrate's own line", "eV": {"r²SCAN": 0.04, "RPBE": 0.0, "PBEsol": -0.02}, "initial-state_part_in_r²SCAN_eV": 0.09, "final-state_part_in_r²SCAN_eV": -0.05}], "in_r²SCAN": {"bader_charge_without_and_with_the_hole_e": [1.82, 1.43], "correction_for_the_hole's_images_already_included_eV": 0.0}}], "agreement_of_the_functionals": {"shifts_whose_sign_they_agree_on": 7, "shifts_whose_sign_they_disagree_on": 0, "other_shifts_within_0.1_eV_of_zero_in_one_or_more": 2, "their_mean_span": "0.13 eV, or 11% of the shifts' mean size"}, "clean_face's_top_atoms'_binding_energies_in_r²SCAN_eV": ["N bonded to 5 Ti, 0.0 Å deep: 396.83", "Ti bonded to 5 N, 0.2 Å deep: 454.80", "N bonded to 6 Ti, 2.2 Å deep: 397.44", "Ti bonded to 6 N, 2.2 Å deep: 454.55"], "structure": {"about": "In Å, with z along the outward normal. The atoms with lines are numbered, and the rest of the species and the slab's nearest atoms follow.", "cell_ang": [[10.77, 0.0, 0.0], [0.0, 10.77, 0.0], [0.0, 0.0, 22.0]], "atoms": ["Si1 0.00 0.00 0.00", "N2 -1.96 0.00 0.21", "C3 -2.83 -0.99 0.88", "N4 0.30 0.99 1.41", "Ti5 0.31 -1.96 -2.07", "N6 -0.18 0.24 -1.78", "Ti7 1.99 0.63 -2.07", "H 1.60 0.35 -0.28", "C 1.79 -1.91 0.86", "N 0.46 -1.75 0.24", "C -0.38 -2.78 0.86", "H 1.71 -1.83 1.96", "H 2.49 -1.16 0.50", "H 2.18 -2.91 0.63", "H -1.31 -2.91 0.32", "H -0.60 -2.57 1.92", "H 0.16 -3.73 0.82", "C -2.42 1.30 0.75", "H -2.79 -1.95 0.38", "H -3.86 -0.64 0.82", "H -2.59 -1.14 1.94", "H -3.46 1.47 0.44", "H -1.82 2.13 0.38", "H -2.39 1.31 1.84", "C -0.18 0.58 2.72", "C 1.37 1.96 1.54", "H -0.93 -0.21 2.63", "H -0.64 1.42 3.27", "H 0.64 0.20 3.34", "H 2.24 1.55 2.08", "H 1.70 2.30 0.56", "H 1.02 2.83 2.11", "N 0.70 -3.95 -2.00", "N 4.00 1.05 -1.99", "N 1.92 0.63 -4.14", "N 0.27 -1.85 -4.14", "N 2.36 -1.46 -2.06", "N -1.81 -2.28 -2.01", "N 1.51 2.72 -2.01", "Ti -2.31 -0.18 -2.04", "Ti -0.57 2.38 -2.15", "Ti -0.15 0.21 -4.11", "N -2.65 1.90 -2.07", "N -4.30 -0.61 -1.99", "Ti -3.88 -2.69 -2.16", "Ti 0.68 -3.90 -4.15", "Ti -1.40 -4.37 -2.16", "Ti 3.97 1.04 -4.16", "Ti 6.04 1.47 -2.17", "Ti 2.78 -3.52 -2.17", "Ti 2.31 -1.42 -4.16", "Ti 1.51 2.68 -4.15", "Ti 3.58 3.12 -2.15", "Ti 4.43 -1.03 -2.17", "Ti -1.79 -2.24 -4.14", "N -2.21 -0.19 -4.13"]}, "run_times": ["the ground state of a slab in VASP, in PBEsol and then RPBE and then r²SCAN (133 atoms): 2,964 s on 16 vCPUs (AMD EPYC).", "a core hole of a slab in VASP, in PBEsol and then RPBE and then r²SCAN, 7 runs (133 atoms): 3,307 to 7,033 s each on 16 vCPUs (AMD EPYC)."]}